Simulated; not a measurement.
{"formula": "Ti5NbSb2", "space_group": "P-4m2", "property": "orbital make-up of the electronic states", "method": {"name": "r²SCAN, with Löwdin's projections of the states", "program": "our DFT code", "known_error": "In our tests on 61 crystals, our DFT code and VASP agreed within 0.05 eV on a centre and 1 point on a share nine times in ten, but another choice of orbitals often changes a share by 10 to 60% of itself, and typically moves a centre by 0.1 eV, or by 0.3 for an early metal's d and 0.7 for a metal's p."}, "notes": ["Our DFT code projects the states on free atoms' orbitals, made orthogonal by Löwdin's method, and our own script averages over energy, so counts and shares are approximate.", "A shell's centre is the mean energy of the middle 80% of its filled states, over all its element's atoms, and its marks are the means around their 10% and 90% points. Its count includes its share of the bonds, so a formally empty shell has one too.", "Energies are from the Fermi level, and states are counted down to −17 eV. A shell may have gaps between its marks, so its centre is a mean and needn't be a level. Weight in a distant band can pull a mark far out, and the centre too.", "Densities of states are of both spins, and are converged to about 5%, except beside narrow peaks and in dips. Those at the Fermi level are averaged over about 0.1 eV, so beside a steep edge they take in its tail.", "The rest of the states lies in shells that aren't named, such as most elements' outer s, or in no orbital, as between the atoms. Most metals' empty p shells aren't projected on, so their neighbours' counts and shares take in part of that weight.", "These states are calculated without spin–orbit coupling, which would split Sb 5p.", "The remaining notes are on the crystal's structure and ground state.", "r²SCAN can give a metal moments that are too large, or that the real one lacks, and can choose the wrong order."], "values": {"filled_shells": {"Ti 3d": {"electrons_per_atom": 3.0, "centre_eV": -1.42, "lower_mark_eV": -4.1, "upper_mark_eV": -0.3}, "Nb 4d": {"electrons_per_atom": 4.6, "centre_eV": -1.75, "lower_mark_eV": -4.7, "upper_mark_eV": -0.4}, "Sb 5s": {"electrons_per_atom": 1.5, "centre_eV": -10.66, "lower_mark_eV": -11.1, "upper_mark_eV": -8.9}, "Sb 5p": {"electrons_per_atom": 3.8, "centre_eV": -4.16, "lower_mark_eV": -5.5, "upper_mark_eV": -2.3}}, "states_at_the_fermi_level_per_eV_per_atom": 0.63, "mean_states_per_eV_per_atom_in_ranges_from_the_fermi_level": {"−1.5 to 0 eV": 1.08, "−0.3 to 0 eV": 0.88, "0 to 0.3 eV": 0.78, "0 to 1.5 eV": 0.83}, "shares_at_the_fermi_level_percent": {"Ti 3d": 76, "Nb 4d": 13, "Sb 5p": 3, "the rest": 7}, "states_at_the_fermi_level_per_eV_per_atom_of_its_element": {"Ti 3d": 0.77, "Nb 4d": 0.67, "Sb 5s": 0.006, "Sb 5p": 0.077}}, "structure": {"cell": {"a": 5.242, "c": 5.225}, "sites": [["Ti", "1a", 0, 0, 0], ["Ti", "4k", 0.2476, 0.5, 0.2591], ["Nb", "1d", 0, 0, 0.5], ["Sb", "2g", 0, 0.5, 0.7568]], "relaxed_in": "r²SCAN", "starting_structure": "a calculated one from the Open Quantum Materials Database"}, "ground_state": {"method": "r²SCAN", "program": "our DFT code", "energy_above_hull_meV_per_atom": 0, "magnetic_order": "ferromagnetic"}, "notes_on_the_results": {"notes": ["Within 1.5 eV of the Fermi level the density of states, per eV and atom and averaged over about 0.1 eV, is highest (1.34) at the lower end of that range. Within 1.5 eV of the Fermi level it is lowest (0.61) at +0.05 eV."]}, "run_times": {"this_property": ["Our DFT code, r²SCAN single point with density of states (8 atoms, 7×7×7 k-mesh, 13×13×13 k-mesh for the density of states, spin-polarised): 54 s on 16 vCPUs (AMD EPYC)."]}}